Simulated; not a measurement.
{"material": "amorphous Sn₄₄In₃₉Ga₁₇ oxide", "family": "amorphous oxide semiconductors", "design": {"base": "Sn", "second": "In", "second_percent": 39, "third": "Ga", "third_percent": 17, "fourth": null, "fourth_percent": 0}, "nominal_atomic_percent": {"Ga": 6.25, "In": 14.34, "O": 63.24, "Sn": 16.18}, "method": "One cell of this glass, which learned potentials quenched from the melt and DFT then relaxed. One cell's values scatter about the glass's. Springs kept the hot anions from pairing. So fast a quench leaves more disorder than a real glass has, and the composition may really crystallise or unmix. VASP then calculated the cells in r²SCAN+rVV10 at one k-point, without spin. A cell counts as relaxed if no force is over 0.15 eV/Å. A learned potential proposes how the ions follow a strain or a field, and directions in which it slides are pinned. That can leave one cell's modulus a fifth too high. The moduli are Voigt's averages, an upper bound. Neighbours are counted within 1.32 times the cation's usual distance to its three nearest anions, and their means are over the cations. The mean bond length averages each kind of bond's median. The formation energy is from the elements' crystals and molecules, whose runs had their own cutoff and k-meshes, with no correction. The electrons' responses are plain r²SCAN's. The spectrum is of independent electrons on a finer mesh, with the empty bands raised by HSE06's shift. Tauc's line is fitted where α is 30,000 to 200,000 per cm, and no gap is given where it ends well below the cells' lowest transitions. The index is at 633 nm, from ε∞ in a finite field, with that spectrum's dispersion.", "check_against_measurements": {"summary": "Against measurements on dense films and bulk glasses of oxides and oxynitrides, this method's mean error, and its root-mean-square error in a change, were: density 1% low and 5% (45 cases); Young's modulus 18% low and 21% (29 cases); index 1% high and 3% (34 cases); dielectric constant κ 3% low and 37% (76 cases); Tauc gap 13% low and 23% (31 cases, and 1 with no value). Over amorphous materials of all sorts, they were 1% high and 2% for 50 bond lengths, and 1% high and 13% for 53 coordination numbers. No formation energy or thermal conductivity was compared.", "properties": {"density": {"bar": "met", "least_change_taken_as_resolved": "12%"}, "Young's modulus": {"bar": "missed, with an error in a change of 21% (23% among films), against a bar of 11% and 64% for predicting no change", "least_change_taken_as_resolved": "26%"}, "refractive index": {"bar": "missed, with an error in a change of 4.1% among films, against a bar of 3.5% and 19% for predicting no change", "least_change_taken_as_resolved": "7%"}, "dielectric constant κ": {"bar": "missed, with an error in a change of 37% (45% among films), against a bar of 15% and 90% for predicting no change", "least_change_taken_as_resolved": "57%"}, "mean bond length": {"bar": "missed, with an error in a change of 2.7% among films, against a bar of 2% and 22% for predicting no change", "least_change_taken_as_resolved": "4%"}, "mean coordination number": {"bar": "missed, with an error in a change of 13% (15% among films), against a bar of 10% and 69% for predicting no change", "least_change_taken_as_resolved": "17%"}}}, "atoms_in_the_cell": {"Ga": 6, "In": 14, "O": 62, "Sn": 16}, "density_g_per_cm3": 6.599, "youngs_modulus_gpa": 123.983, "mean_coordination": 5.556, "mean_bond_length_angstrom": 2.08, "formation_energy_ev_per_atom": -1.818, "bulk_modulus_gpa": 105.677, "shear_modulus_gpa": 47.523, "failures": [], "structure_from_the_learned_potential": {"cubic_cell_side_angstrom": 10.74, "positions_angstrom": {"Ga": [[10.454, 1.253, 5.396], [3.495, 2.077, 2.544], [9.144, 3.478, 7.919], [10.68, 2.257, 1.602], [1.783, 6.78, 8.15], [3.792, 2.911, 9.443]], "In": [[7.648, 7.113, 2.477], [9.919, 9.695, 2.898], [7.261, 2.027, 2.364], [5.845, 7.78, 10.17], [5.255, 4.968, 1.205], [5.035, 0.016, 8.339], [4.619, 7.533, 3.574], [6.721, 2.358, 9.764], [1.717, 0.026, 0.128], [5.444, 4.469, 4.565], [0.942, 2.02, 8.443], [1.574, 4.371, 0.165], [6.947, 2.007, 5.877], [2.234, 4.716, 3.233]], "O": [[9.562, 1.703, 8.296], [7.71, 3.749, 6.803], [7.974, 1.479, 0.316], [3.092, 8.095, 7.701], [2.954, 6.493, 4.156], [8.982, 9.65, 9.385], [0.361, 0.445, 3.856], [8.045, 4.15, 9.288], [6.119, 8.845, 2.717], [7.185, 3.326, 4.05], [3.184, 1.159, 4.219], [5.879, 5.942, 3.091], [1.034, 8.694, 0.37], [2.854, 2.991, 7.859], [3.721, 4.036, 0.158], [1.204, 1.949, 6.294], [9.334, 2.673, 2.766], [0.559, 8.161, 8.36], [5.486, 8.355, 5.316], [0.139, 4.08, 7.94], [8.094, 5.853, 4.769], [8.66, 0.833, 5.624], [6.961, 0.918, 7.934], [2.613, 3.783, 5.103], [5.998, 0.575, 4.717], [3.626, 9.288, 10.735], [4.497, 6.968, 0.965], [1.649, 2.958, 2.183], [1.881, 2.29, 10.262], [8.067, 10.74, 2.601], [10.516, 0.446, 1.073], [8.461, 8.401, 3.988], [0.371, 5.319, 4.299], [5.36, 5.723, 6.258], [5.235, 1.268, 2.006], [9.925, 6.193, 10.16], [5.081, 2.908, 5.922], [6.929, 3.721, 0.953], [9.081, 8.579, 1.123], [7.847, 9.189, 6.409], [7.111, 6.418, 0.479], [6.352, 9.72, 0.177], [2.178, 9.055, 5.394], [10.661, 10.443, 6.678], [2.763, 0.461, 1.827], [1.461, 0.022, 8.878], [4.221, 3.806, 2.877], [9.994, 3.225, 5.385], [0.879, 8.566, 3.204], [8.983, 5.501, 2.251], [5.755, 8.888, 8.331], [2.173, 6.158, 9.775], [10.431, 7.767, 5.885], [5.224, 6.367, 8.761], [3.466, 0.219, 6.986], [1.667, 6.014, 6.535], [3.516, 9.053, 2.742], [4.748, 1.33, 9.873], [1.802, 5.935, 1.595], [10.319, 3.635, 0.34], [5.473, 3.585, 8.729], [7.786, 6.61, 7.661]], "Sn": [[8.569, 7.325, 5.994], [4.946, 7.553, 7.08], [2.16, 10.217, 3.696], [8.793, 10.655, 7.523], [1.707, 9.652, 7.272], [9.085, 4.33, 3.929], [3.292, 2.064, 6.054], [8.277, 10.327, 0.508], [1.2, 7.251, 4.785], [6.965, 9.697, 4.482], [8.669, 4.912, 0.338], [4.783, 10.122, 1.488], [0.932, 4.185, 6.08], [2.612, 7.475, 0.563], [10.175, 8.09, 10.051], [6.517, 5.04, 7.858]]}}, "structure_relaxed_by_dft": {"cubic_cell_side_angstrom": 10.735, "positions_angstrom": {"Ga": [[10.445, 1.248, 5.388], [3.492, 2.072, 2.567], [9.138, 3.494, 7.868], [10.696, 2.251, 1.616], [1.786, 6.776, 8.145], [3.788, 2.897, 9.473]], "In": [[7.647, 7.114, 2.455], [9.909, 9.701, 2.894], [7.261, 2.042, 2.351], [5.883, 7.768, 10.137], [5.252, 4.967, 1.195], [5.012, 10.729, 8.386], [4.618, 7.537, 3.556], [6.745, 2.353, 9.734], [1.721, 0.038, 0.12], [5.458, 4.474, 4.556], [0.933, 2.04, 8.458], [1.561, 4.405, 0.155], [6.922, 1.991, 5.873], [2.251, 4.72, 3.23]], "O": [[9.553, 1.711, 8.263], [7.667, 3.745, 6.789], [7.984, 1.485, 0.319], [3.091, 8.102, 7.687], [2.959, 6.498, 4.159], [8.985, 9.646, 9.38], [0.366, 0.453, 3.836], [8.051, 4.155, 9.269], [6.102, 8.864, 2.702], [7.184, 3.317, 4.048], [3.172, 1.13, 4.235], [5.885, 5.947, 3.069], [1.041, 8.707, 0.387], [2.857, 2.978, 7.871], [3.701, 4.051, 0.175], [1.2, 1.943, 6.302], [9.344, 2.668, 2.784], [0.566, 8.166, 8.37], [5.505, 8.335, 5.298], [0.146, 4.105, 7.941], [8.077, 5.835, 4.776], [8.64, 0.83, 5.605], [6.949, 0.908, 7.946], [2.609, 3.758, 5.092], [5.953, 0.547, 4.752], [3.634, 9.325, 10.678], [4.527, 6.987, 0.94], [1.659, 2.957, 2.202], [1.878, 2.287, 10.284], [8.046, 0.004, 2.613], [10.501, 0.436, 1.075], [8.459, 8.388, 3.98], [0.371, 5.306, 4.294], [5.342, 5.713, 6.247], [5.236, 1.263, 2.026], [9.948, 6.185, 10.162], [5.068, 2.907, 5.911], [6.928, 3.722, 0.942], [9.076, 8.573, 1.126], [7.847, 9.19, 6.399], [7.139, 6.423, 0.454], [6.365, 9.722, 0.155], [2.167, 9.052, 5.384], [10.644, 10.414, 6.649], [2.755, 0.46, 1.833], [1.423, 0.037, 8.871], [4.234, 3.805, 2.881], [9.969, 3.236, 5.425], [0.855, 8.547, 3.208], [8.974, 5.49, 2.252], [5.769, 8.876, 8.31], [2.18, 6.187, 9.79], [10.426, 7.676, 5.934], [5.203, 6.359, 8.751], [3.455, 0.213, 7.01], [1.708, 6.0, 6.526], [3.468, 8.997, 2.659], [4.758, 1.32, 9.918], [1.811, 5.957, 1.609], [10.321, 3.633, 0.348], [5.46, 3.587, 8.753], [7.768, 6.597, 7.652]], "Sn": [[8.541, 7.324, 5.983], [4.937, 7.549, 7.063], [2.155, 10.193, 3.674], [8.785, 10.648, 7.514], [1.699, 9.653, 7.274], [9.082, 4.325, 3.934], [3.29, 2.05, 6.064], [8.28, 10.328, 0.506], [1.193, 7.243, 4.785], [6.967, 9.704, 4.461], [8.673, 4.906, 0.329], [4.784, 10.125, 1.457], [0.943, 4.183, 6.075], [2.631, 7.504, 0.593], [10.184, 8.09, 10.062], [6.49, 5.034, 7.854]]}}, "run_times": ["melt and quench on the learned potential PET-MAD-S 1.6, 6 runs (98 to 103 atoms): 2,195 to 6,760 s each on 16 vCPUs (AMD EPYC, Intel Xeon).", "r²SCAN+rVV10 relaxation in VASP, 6 runs (98 to 103 atoms): 743 to 5,333 s each on 16 vCPUs (AMD EPYC, Intel Xeon).", "r²SCAN response to a field in VASP, 4 runs (98 to 103 atoms): 1,195 to 3,296 s each on 16 vCPUs (AMD EPYC, Intel Xeon).", "r²SCAN+rVV10 force constants in VASP, 4 runs (98 to 103 atoms): 1,322 to 1,532 s each on 16 vCPUs (AMD EPYC, Intel Xeon).", "r²SCAN+rVV10 elastic constants in VASP, 6 runs (98 to 103 atoms): 2,263 to 3,334 s each on 16 vCPUs (AMD EPYC, Intel Xeon).", "HSE06 levels in VASP, 4 runs (98 to 103 atoms): 200 to 439 s each on 16 vCPUs (AMD EPYC, Intel Xeon).", "r²SCAN optical spectrum in VASP, 4 runs (98 to 103 atoms): 1,271 to 2,038 s each on 16 vCPUs (AMD EPYC, Intel Xeon)."]}